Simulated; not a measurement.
{"formula": "ScAl7N8", "space_group": "Cm", "property": "dielectric response", "method": {"name": "r²SCAN perturbation theory, at 0 K", "program": "dft", "known_error": "In our tests against measurements, in r²SCAN, electronic permittivities under 5, in transition metals' compounds, were typically 10% off (4 crystals), and static ones under 20 were 4% off (85, mostly measured at room temperature)."}, "notes": ["The indices and the reflectance, at normal incidence, hold well below the gap and above the vibrations, and the polarisability is by Clausius and Mossotti's relation. A single permittivity is a mean over directions, and the single index and the reflectance follow from the mean electronic permittivity. The principal indices are listed lowest first, and the birefringence is their spread.", "Tensors have x along a and y in the plane of a and b, and a Born tensor is that of the atom at its site's listed position, with a row for each direction of the field. An element's sites are numbered in the structure's order.", "The listed frequencies are harmonic, at Γ and transverse, with each degenerate set given once. Stability away from Γ wasn't calculated.", "The static permittivity is for a cell that keeps its shape, so it leaves out any part from a piezoelectric strain.", "The remaining notes are on the crystal's structure and ground state.", "The gap in r²SCAN is typically 20 to 30% too narrow, by our tests."], "structure": {"cell": {"a": 10.037, "b": 6.321, "c": 7.426, "beta": 132.42}, "sites": [["Sc", "2a", 0, 0, 0], ["Al", "2a", 0.0914, 0, 0.6677], ["Al", "2a", 0.5068, 0, 0.0055], ["Al", "2a", 0.5827, 0, 0.6645], ["Al", "4b", 0.2544, 0.253, 0.5017], ["Al", "4b", 0.3413, 0.2476, 0.1728], ["N", "2a", 0.2063, 0, 1.0004], ["N", "2a", 0.2828, 0, 0.6683], ["N", "2a", 0.7004, 0, 0.0034], ["N", "2a", 0.762, 0, 0.6476], ["N", "4b", 0.0329, 0.2643, 0.1804], ["N", "4b", 0.4455, 0.2523, 0.5033]], "relaxed_in": "r²SCAN", "starting_structure": "an ordered model of a disordered alloy, made by putting other elements into a structure from the Materials Project or the Crystallography Open Database and relaxing it with the learned potential PET-OMat"}, "values": {"static_permittivity": 8.94, "electronic_permittivity": 4.52, "ionic_permittivity": 4.43, "refractive_index": 2.13, "principal_refractive_indices": [2.112, 2.112, 2.151], "birefringence": 0.04, "reflectance_below_the_gap": 0.13, "electronic_polarisability_Å3_per_formula_unit": 22.4, "static_permittivity_tensor": [[10.0, 0, 0], [0, 8.41, 0], [0, 0, 8.39]], "electronic_permittivity_tensor": [[4.63, 0, 0], [0, 4.46, 0], [0, 0, 4.46]], "born_charges_e": [{"site": "Sc", "mean": 2.93, "tensor": [[3.04, 0, -0.02], [0, 2.86, 0], [-0.01, 0, 2.88]]}, {"site": "Al1", "mean": 2.59, "tensor": [[2.69, 0, -0.13], [0, 2.53, 0], [0, 0, 2.55]]}, {"site": "Al2", "mean": 2.7, "tensor": [[2.84, 0, 0.02], [0, 2.78, 0], [0.04, 0, 2.49]]}, {"site": "Al3", "mean": 2.61, "tensor": [[2.79, 0, -0.01], [0, 2.53, 0], [0.13, 0, 2.52]]}, {"site": "Al4", "mean": 2.62, "tensor": [[2.61, 0.03, 0], [0.04, 2.56, 0.13], [-0.01, 0.13, 2.69]]}, {"site": "Al5", "mean": 2.62, "tensor": [[2.75, 0.1, 0.08], [0.13, 2.55, 0.02], [-0.06, 0.01, 2.55]]}, {"site": "N1", "mean": -2.68, "tensor": [[-3.04, 0, 0], [0, -2.51, 0], [0.05, 0, -2.49]]}, {"site": "N2", "mean": -2.64, "tensor": [[-2.74, 0, 0.01], [0, -2.61, 0], [-0.01, 0, -2.58]]}, {"site": "N3", "mean": -2.62, "tensor": [[-2.83, 0, -0.03], [0, -2.55, 0], [-0.03, 0, -2.49]]}, {"site": "N4", "mean": -2.69, "tensor": [[-2.65, 0, -0.06], [0, -2.51, 0], [-0.06, 0, -2.92]]}, {"site": "N5", "mean": -2.72, "tensor": [[-2.7, 0.06, 0.01], [0.04, -2.82, -0.2], [0.04, -0.2, -2.64]]}, {"site": "N6", "mean": -2.61, "tensor": [[-2.7, -0.02, 0.02], [-0.08, -2.54, -0.03], [-0.02, -0.02, -2.58]]}], "infrared_active_frequencies_cm-1": [200, 204, 219, 237, 269, 272, 278, 278, 297, 299, 305, 306, 344, 394, 485, 503, 527, 537, 544, 547, 554, 583, 609, 611, 618, 622, 625, 626, 630, 637, 640, 646, 649, 655, 661, 668, 676, 684, 710, 711, 713, 721, 739, 742, 765], "permittivity_that_each_adds": [0.02, 0.0, 0.0, 0.0, 0.0, 0.0, 0.0, 0.0, 0.0, 0.01, 0.0, 0.0, 0.0, 0.03, 0.01, 0.02, 0.13, 0.02, 0.03, 0.03, 0.0, 0.99, 0.03, 0.16, 0.13, 0.3, 0.24, 0.01, 0.29, 0.01, 0.04, 0.06, 0.43, 0.82, 0.41, 0.03, 0.05, 0.0, 0.0, 0.01, 0.03, 0.01, 0.01, 0.03, 0.01], "other_optical_frequencies_cm-1": [], "highest_polar_longitudinal_frequency_cm-1": 894}, "ground_state": {"method": "r²SCAN", "program": "dft", "energy_above_hull_meV_per_atom": 84, "magnetic_order": "none"}, "notes_on_the_results": {"notes": ["Of the 4.43 that the ions add to the mean permittivity, 0.99 comes from the vibration at 583 cm⁻¹ (kinetic energy 58% N and 42% Al), 0.82 from that at 655 cm⁻¹ (74% N and 20% Al) and 0.43 from that at 649 cm⁻¹ (69% N and 28% Al). The lowest vibration that adds 0.1 or more is at 527 cm⁻¹ (86% Al), and adds 0.13. The polar vibrations' mean frequency, weighted by what each adds and taken over inverse squares, is 621 cm⁻¹. That leaves out those under 503 cm⁻¹, which together add only 0.09.", "The lowest optical vibration's kinetic energy is 50% Sc, 29% Al and 21% N, and the highest one's 93% N."]}, "run_times": {"this_property": ["r²SCAN DFPT Γ-point phonons, permittivity and Born charges with their ground state (16 atoms, 63 k-points, 63-point k-mesh for the density and further k-points of its own for the field's response): 95 s on 16 vCPUs (Intel Xeon)."]}}